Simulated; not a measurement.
{"formula": "KPHSe3", "space_group": "C2/m", "property": "spin–orbit splittings at the band edges", "method": {"name": "r²SCAN with spin–orbit coupling", "program": "dft", "known_error": "In our tests on 11 semiconductors with no atom heavier than tellurium, r²SCAN's split-off energies were typically 5% under the measured ones (in Carrier and Wei, arXiv:cond-mat/0403409), while its gaps are usually too narrow, and its spin splittings have had only one test against measurement (Sakano et al., arXiv:1205.3005)."}, "notes": ["The bands, and so the gap, were made self-consistent with spin–orbit coupling, with no atom moved.", "The crystal has an inversion, which with time reversal keeps every level twofold, so no band's spins are split.", "Coordinates of k are in the reciprocal axes of the conventional cell.", "The remaining notes are on the crystal's structure and ground state.", "The gap in r²SCAN+rVV10 is typically 20 to 30% too narrow, by our tests."], "values": {"r²SCAN_gap_without_the_coupling_eV": 1.27, "r²SCAN_gap_with_the_coupling_eV": 1.27, "valence_top_at": "zone-boundary point k = (0, 0, 0.5)", "conduction_bottom_at": "Γ", "valence_spin_splitting_meV": 0, "valence_spin_splitting_coefficient_α_eV_Å": 0, "conduction_spin_splitting_meV": 0, "conduction_spin_splitting_coefficient_α_eV_Å": 0}, "structure": {"cell": {"a": 12.381, "b": 7.344, "c": 6.916, "beta": 108.1}, "sites": [["K", "4i", 0.1966, 0, 0.6968], ["P", "4i", 0.4725, 0, 0.3277], ["H", "4g", 0, 0.265, 0], ["Se", "4i", 0.2915, 0, 0.2089], ["Se", "8j", 0.058, 0.2522, 0.2668]], "relaxed_in": "r²SCAN+rVV10", "starting_structure": "a calculated one from the Alexandria database"}, "ground_state": {"method": "r²SCAN+rVV10", "program": "dft", "energy_above_hull_meV_per_atom": 13, "magnetic_order": "none"}, "notes_on_the_results": {"notes": ["Without the coupling, neither edge is a threefold level that lies clear of the other bands, so no split-off energy is given."]}, "run_times": {"this_property": ["r²SCAN single point, 2 runs (12 atoms): 6 s (30 k-points) and 17 s (135 k-points) on 4 vCPUs (AMD EPYC).", "r²SCAN single point with band energies (12 atoms, 30 k-points, bands at 76 k-points): 5 s on 16 vCPUs (AMD EPYC).", "r²SCAN single point with band energies, 2 runs (12 atoms, 30 k-points): 6 s (bands at 11 k-points) and 13 s (bands at 22 k-points) on 4 vCPUs (AMD EPYC).", "r²SCAN+SOC single point with band energies (12 atoms, 30 k-points, with a search for the band edges over many further k-points): 9 s on 16 vCPUs (AMD EPYC).", "Together these used 6.5 vCPU-minutes."]}}